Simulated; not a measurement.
{"formula": "K2SnBr6", "space_group": "Fm-3m", "property": "Bader charges", "method": {"name": "r²SCAN+rVV10, with Bader's analysis of the density", "program": "our DFT code", "known_error": "In our tests on over 100 crystals, our DFT code's and VASP's mean charges of an element differed by 0.01 e in the median, and by about 0.3 e at most, in perchlorates, where our DFT code's match a calculation with all the electrons."}, "notes": ["A Bader charge is not an oxidation state: in a salt it's usually smaller, and in an alloy it also counts how the atoms share the space.", "Our own script averages the atoms' charges, and gives any maximum of the density on a bond between two like atoms of a non-metal or metalloid to those atoms.", "The values leave out spin–orbit coupling.", "The remaining notes are on the crystal's structure and ground state.", "A real form can lie above another if it is made at high pressure or temperature. DFT can also misrank two forms, as r²SCAN puts rutile above anatase, and hcp Co above bcc.", "The gap of a halide in r²SCAN+rVV10 is typically 25 to 35% too narrow, by our tests."], "caution": "The crystal's structure or ground state is in some doubt; see the notes after the results.", "structure": {"cell": {"a": 10.495}, "sites": [["K", "8c", 0.25, 0.25, 0.25], ["Sn", "4a", 0, 0, 0], ["Br", "24e", 0.2484, 0, 0]], "relaxed_in": "r²SCAN+rVV10", "starting_structure": "a calculated one from the Materials Project"}, "values": {"mean_charges_e": {"K": 0.89, "Sn": 1.8, "Br": -0.6}, "mean_basin_volumes_Å3": {"K": 23.8, "Sn": 14.2, "Br": 37.9}}, "ground_state": {"method": "r²SCAN+rVV10", "program": "our DFT code", "energy_above_hull_meV_per_atom": 16, "magnetic_order": "none"}, "notes_on_the_results": {"notes": ["The remaining notes are on the crystal's structure and ground state.", "The crystal lies 16 meV per atom above another structure of this formula, one from the Materials Project in space group P2_1/c."]}, "run_times": {"this_property": ["Our DFT code, r²SCAN+rVV10 single point with Bader charges (9 atoms, 5×5×5 k-mesh): 13 s on 4 vCPUs (AMD EPYC)."]}}